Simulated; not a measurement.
{"formula": "ZrW2O8", "space_group": "P2_13", "property": "point defect", "of": {"defect": "Er on Zr's site"}, "method": {"name": "HSE06 supercell at one k-point, with the atoms held where r²SCAN left them after a search in PBEsol, and corrected for its size, with the 4f electrons of Er held in the core, as many as Er³⁺ has", "program": "VASP 6.6.1, with our DFT code for the band gap and the permittivities, and pydefect 0.10.1 for the correction", "known_error": "This sort of defect wasn't checked systematically, but donors' levels deeper than 0.1 eV were 0.3 eV from measured ones on average, and anion vacancies' 0.5 eV; any level at which the 4f shell of Er gains or loses an electron is missing, and so is any charge that needs one; it binds localised holes less deeply than our study in r²SCAN, by up to 2 eV in the widest gaps."}, "notes": ["The 4f electrons of Er are held in the core, so any band edge, level or trapping that they would bring is left out.", "This Er has no valence electron left to give once the defect's charge is −1, so at +3 the further holes are on the host's atoms. Only the nearest neighbours are listed, so longer bonds may be left out.", "In such a compound of W, HSE06's gap may be too wide as well as too narrow, and the levels' depths err with it.", "The remaining notes are on the crystal's structure and ground state.", "In a wide-gap oxide of Ti, V, Nb, Ta, Mo or W, the gap in r²SCAN is typically 0 to 15% below the measured edge of absorption, by our tests."], "caution": "Some of these results are doubtful; see the notes after them.", "structure": {"cell": {"a": 9.21}, "sites": [["Zr", "4a", 0.2516, 0.2516, 0.2516], ["W", "4a", 0.5914, 0.5914, 0.5914], ["W", "4a", 0.8497, 0.8497, 0.8497], ["O", "4a", 0.484, 0.484, 0.484], ["O", "4a", 0.7409, 0.7409, 0.7409], ["O", "12b", 0.036, 0.8064, 0.8166], ["O", "12b", 0.0442, 0.3036, 0.188]], "relaxed_in": "r²SCAN", "starting_structure": "a measured one from the Crystallography Open Database"}, "values": {"host_band_gap_eV": 5.18, "stable_charges": null, "transition_levels": [{"charges": "+3/+2", "above_valence_band_eV": null, "below_conduction_band_eV": null}, {"charges": "+2/-1", "above_valence_band_eV": null, "below_conduction_band_eV": null}]}, "ground_state": {"method": "r²SCAN", "program": "our DFT code", "energy_above_hull_meV_per_atom": 47, "magnetic_order": "none"}, "notes_on_the_results": {"notes": ["Charges from +3 to −1 were calculated, in a supercell of 88 atoms whose images lie 13.0 Å apart. There, at one mean-value k-point, away from Γ, VASP relaxed 20 defect structures with PBEsol, and then, with r²SCAN, the best at each charge that the defect held. A relaxation stops, often at its first step in the second functional, once it is predicted to gain under 4 meV more in the first or 8 meV in the second, and that gain is counted. One that runs out of steps may have up to 50 meV left. The size correction (after Kumagai and Oba) uses a static permittivity of 11.5.", "VASP then ran HSE06 on five of the defect's structures and on the perfect cell, with the atoms held. Those are the states that were stable in r²SCAN or might become so, and the hybrid hasn't tested any other charge. The valence-band top is the perfect cell's highest level, moved by r²SCAN's step from its k-point to the true top, and the gap of 5.2 eV is HSE06's by our DFT code. These values leave out spin–orbit coupling, which narrows the ground state's gap by 0.04 eV.", "The study in r²SCAN has these doubts. At a charge of +2, but for the move of the valence-band top to HSE06's, holes are bound hardly more deeply than in the perfect crystal, if at all, and may lie on the host. So that charge isn't counted. The closed shell at a charge of +1 came out unstable beside a stable open one, from whose structure it wasn't started. So a lower form or spin of it may have been missed, and its energy and levels aren't settled. By this method a hole also traps itself in the perfect crystal, by 1.04 eV, so no more than the rest of its depth binds it to the defect. Whether a charge more positive than +1 is stable isn't known, since that turns on an energy that this method can't give. The hybrid ran only on its structures, so a level beside a charge of +2 and +1 isn't settled here either.", "As the Fermi level rises through the gap, the defect's charge seems to go from +3 to +2, then −1. (+3/+2) isn't settled, and came out 1.01 eV above the valence-band top and 4.18 eV below the conduction-band bottom. (+2/−1) isn't settled, and came out 1.43 eV above the valence-band top and 3.75 eV below the conduction-band bottom. It takes more than one electron at once (negative U), and there the charge +1 lies 0.67 eV higher and 0 lies 0.40 eV higher.", "Counting from the valence-band top, the study from r²SCAN's energies, in the same gap, has (+3/+2) at 0.97 eV; (+2/0) at 1.39 eV; (0/−1) at 1.49 eV. That study's energy at a charge of 0 isn't plain r²SCAN's, whose self-interaction tends to spread a carrier. The trapped hole's energy is taken from its orbital, as calculated in the same structure without that carrier. Not all of that study's levels are settled.", "At a charge of −1, it has 6 O at 2.18 to 2.21 Å, where Zr had 6 O at 2.05 to 2.11 Å. At a charge of +2, with one unpaired electron and 89% of the atoms' spin on two O, it has 7 O at 2.18 to 2.61 Å, where Zr had 6 O at 2.05 to 2.11 Å (of which 1 O is now 3.38 Å away), and 2 O atoms have moved 2.6 to 3.2 Å off their sites, and two O have formed a bond of 1.34 Å. At a charge of +3, it has 6 O at 2.13 to 2.38 Å, where Zr had 6 O at 2.05 to 2.11 Å (of which 2 O are now 3.39 to 3.88 Å away), and lies 0.8 Å off the site, and 3 O atoms have moved 2.3 to 2.8 Å off their sites, and two O have formed a bond of 1.45 Å.", "At a charge of +2, HSE06 leaves a force of 1.5 eV/Å, net of any in the perfect cell, on an atom, so that state might gain up to some tenths of an eV by relaxing. With self-interaction taken out, the study in r²SCAN traps a hole 1.49 eV from the valence-band top, at a charge of 0. Methods can differ by half an eV or more on such a carrier, even on one structure.", "The remaining notes are on the crystal's structure and ground state.", "Another structure of this formula, one built by analogy with a form of ZrMo₂O₈, in space group C2/m, lies 5 meV per atom below the crystal."]}, "run_times": {"this_property": ["Our DFT code, HSE06 single point with band energies (44 atoms, 2×2×2 k-mesh, bands at 1 k-point): 3.4 min on 16 vCPUs (AMD EPYC).", "Our DFT code, r²SCAN single point with band energies (44 atoms, 32 k-points, bands at 4 k-points): 14 s on 16 vCPUs (AMD EPYC).", "Our DFT code, r²SCAN DFPT Γ-point phonons, permittivity and Born charges with their ground state (44 atoms, 3×3×3 k-mesh, further k-points of its own for the field's response): 4.0 min on 16 vCPUs (AMD EPYC).", "pydefect, finite-size charge corrections, 34 runs: 2 s each on 4 vCPUs, summing to 68 s.", "Its runs, timed or not, include those on the perfect crystal, and the semilocal search for the defect's structures."]}}